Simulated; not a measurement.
{"material": "amorphous SiO₂/largely crystalline HfO₂ with an oxide layer of 75% Pr and 25% Ba", "family": "dipole layers between amorphous silica and largely crystalline hafnia", "design": {"dopant": "Ba", "codopant": "Pr", "share": 75}, "added_cations_1e14_per_cm2": {"Ba": 1.81, "Pr": 5.44}, "method": "Learned potentials made this structure. NEP89 quenched the two films, and PET-MAD relaxed them, and then, with every mass set to 25 u, melted the middle of the stack at 5000 K, held it at 3200 K for 4.5 ps, cooled it to 1400 K in 9 ps and then to 100 K, and relaxed it. r²SCAN in our DFT code at 500 eV (PAW, Γ point, dipole correction) then relaxed it for up to 12 steps, towards 0.12 eV/Å. Atoms tagged 0 stayed where the potentials put them, and those tagged 2 moved as one body. The undoped stacks' and crystalline oxides' values were calculated beforehand in our DFT code, with the same PAW files. A threshold shift is the vacuum step of a blank, which is the same stack with a layer of HfO₂, less this stack's. The learned potential is poor for open 4f shells, so it melted La in place of Pr, and only the DFT relaxation tells the two apart. There Pr is trivalent, with its 4f electrons held in the core, so their levels are left out of the gap.", "check_against_measurements": "This method missed its check: for six elements, differences between mean shifts were 0.32 V off, where 0.25 was allowed and predicting no change gives 0.44. That supports a large change's direction, and not its size. The other quantities are unchecked. No measured shift was compared for Ba. No measured shift was compared for Pr.", "limits": "There is no silicon channel, gate metal or fixed charge, and the layer was put at the interface by hand. The potentials have no explicit long-range electrostatics. PET-MAD's energies favour large dipoles more than r²SCAN's do, so it probably exaggerates differences between layers. The slab's free faces can set its gap. The melt's height is fixed by an assumed volume for each oxide, which the added thickness mostly repeats.", "note": "This is one small glass. Its step scatters from glass to glass by 0.6 to 1.2 V, depending on the layer, so only the mean of many is a prediction. A state's shares are as our DFT code divides it among the atoms, and another division would give other shares.", "caution": "Some of these results are doubtful; see the notes after them.", "zero_of_the_shifts": "The blank only adds HfO₂ to HfO₂, which should shift nothing, yet its vacuum step lies 0.26 ± 0.05 V from that of the stack with no layer, for an unknown cause. So the zero of these shifts is unsure by about that much, and those from the blank were mostly more negative than the measured ones.", "threshold_shift_of_all_cells_V": {"mean": -0.905, "standard_error": 0.081, "cells": 128, "mean_from_the_stack_with_no_layer": -0.641}, "r2SCAN": {"vacuum_step_hafnia_less_silica_eV": -0.461, "slab_gap_eV": 4.131, "highest_filled_state_shares": {"O": 0.94, "Si": 0.0, "Hf": 0.05, "Pr": 0.0, "Ba": 0.0}, "lowest_empty_state_shares": {"O": 0.65, "Si": 0.16, "Hf": 0.03, "Pr": 0.14, "Ba": 0.01}, "threshold_shift_V": -0.515, "largest_force_left_eV_per_angstrom": 0.268, "dopants": {"Ba": {"effective_coordination_number": 5.39, "oxygen_bond_angstrom": 2.724, "share_of_its_oxygens_on_Si": 0.67, "share_of_its_oxygens_on_Hf": 0.42}, "Pr": {"effective_coordination_number": 5.88, "oxygen_bond_angstrom": 2.403, "share_of_its_oxygens_on_Si": 0.42, "share_of_its_oxygens_on_Hf": 0.68}}, "Si_O_Si_bridges": 40, "oxygens_on_one_Si": 16, "O_O_bonds": 0}, "structure_from_the_learned_potentials": {"cell_angstrom": [10.5, 10.5, 30.0], "elements": "O O O O O O Si O Si Si Si O O O O O Si Si Si O O O O O O Si Si Si O O O Si O O O O Si O O O O Si O O O O Si Si O O Si Si O O Si O O O O O Si Si Si Si O O O Si O O O Si O O Hf O O Hf O Hf O O O Hf O Hf O O O O Hf O Hf Hf Hf Hf O O O O O O Hf O O O Hf O Hf O O O O Hf O O Hf Hf O O O Hf O O Hf O Hf O O O Hf Hf O O O Hf Hf O O O O Hf O O O O O O Pr O Pr Pr Pr O Pr O O O O Ba Ba O Pr", "tags": "1011100110110100010100100110001000010111100100001000111100111110010101012111221222212211122121112112112221111211222212122112211221112212211122211111111111111111111", "positions_angstrom": [[8.058, 2.729, 9.943], [5.072, 6.774, 6.688], [5.221, 6.46, 10.382], [7.817, 4.345, 11.875], [1.751, 0.104, 13.791], [7.881, 7.636, 6.351], [1.552, 8.604, 6.693], [7.237, 8.046, 10.998], [3.684, 6.123, 9.959], [4.148, 9.952, 6.526], [1.366, 2.212, 16.234], [3.017, 7.654, 10.106], [2.979, 3.093, 6.595], [8.64, 9.892, 12.134], [3.766, 5.393, 8.418], [9.77, 1.144, 8.783], [4.413, 2.364, 6.827], [8.536, 9.108, 15.228], [8.202, 1.289, 9.186], [3.012, 5.12, 10.987], [1.189, 4.68, 8.177], [5.832, 3.13, 6.519], [2.823, 1.58, 15.619], [2.469, 7.542, 7.558], [9.342, 5.638, 5.63], [1.529, 8.151, 10.584], [4.949, 1.052, 11.82], [9.357, 4.074, 6.076], [6.7, 7.83, 8.542], [0.802, 9.751, 7.557], [0.654, 6.838, 10.104], [0.252, 5.694, 9.038], [4.373, 0.968, 5.978], [9.897, 6.681, 8.038], [2.63, 5.498, 6.095], [7.542, 5.624, 9.716], [3.447, 0.871, 8.98], [0.63, 1.252, 17.338], [0.931, 9.626, 10.03], [0.234, 2.384, 15.058], [7.342, 8.462, 14.254], [7.42, 2.819, 6.799], [1.883, 1.278, 8.797], [5.896, 10.204, 11.95], [0.444, 3.66, 5.988], [4.423, 2.023, 8.415], [1.805, 4.212, 6.72], [0.62, 0.262, 8.796], [4.044, 1.337, 13.156], [3.784, 10.035, 8.118], [9.432, 7.019, 6.497], [6.34, 7.835, 6.965], [7.946, 2.514, 13.721], [9.858, 4.699, 10.023], [6.649, 6.963, 9.892], [1.286, 8.102, 12.169], [8.34, 2.939, 5.39], [7.462, 1.465, 7.732], [6.206, 3.337, 15.995], [3.935, 0.804, 10.558], [6.897, 3.279, 12.787], [8.306, 4.299, 10.301], [5.546, 4.55, 15.214], [3.541, 6.37, 7.143], [8.438, 3.956, 7.474], [7.501, 0.043, 9.898], [2.795, 9.296, 5.821], [7.314, 9.698, 11.288], [5.598, 9.187, 6.401], [1.71, 3.621, 16.897], [0.24, 7.899, 5.954], [3.18, 0.604, 14.342], [7.83, 3.044, 22.591], [0.506, 5.954, 17.569], [2.398, 6.318, 20.497], [8.626, 6.471, 18.792], [7.829, 10.045, 22.592], [3.991, 1.29, 23.089], [0.848, 9.798, 19.558], [1.326, 6.539, 24.184], [7.874, 1.292, 24.549], [10.358, 6.541, 22.79], [10.357, 3.041, 22.792], [7.721, 3.032, 20.357], [2.621, 4.79, 24.56], [1.326, 3.039, 24.184], [8.798, 10.236, 18.801], [6.09, 6.294, 18.501], [9.099, 1.32, 20.939], [7.873, 4.792, 24.547], [6.58, 3.039, 24.178], [6.499, 4.872, 20.773], [9.243, 4.79, 23.076], [2.767, 2.964, 20.49], [5.159, 4.679, 19.287], [7.661, 10.058, 20.463], [0.18, 1.29, 24.604], [3.365, 5.955, 18.702], [9.367, 3.049, 18.859], [5.434, 1.289, 24.61], [5.931, 8.321, 16.644], [6.655, 3.443, 18.676], [1.326, 10.039, 24.184], [0.179, 4.791, 24.606], [2.58, 6.543, 22.603], [6.655, 1.258, 20.175], [10.215, 4.99, 19.205], [9.041, 4.824, 20.891], [7.424, 6.586, 16.987], [10.356, 10.039, 22.793], [0.598, 6.819, 20.011], [3.819, 1.278, 21.042], [5.104, 10.04, 22.797], [6.58, 6.539, 24.178], [2.621, 1.293, 24.561], [5.433, 8.289, 24.609], [5.42, 8.155, 14.771], [9.244, 1.29, 23.077], [3.961, 4.72, 15.512], [2.578, 3.044, 22.601], [7.831, 6.544, 22.591], [7.502, 6.734, 20.475], [9.968, 8.868, 14.449], [2.621, 8.292, 24.558], [3.993, 8.289, 23.087], [3.631, 10.206, 18.765], [2.218, 5.584, 16.625], [5.433, 4.79, 24.609], [7.872, 8.291, 24.546], [1.366, 4.417, 20.151], [2.603, 10.222, 20.416], [10.293, 1.097, 19.194], [0.179, 8.288, 24.606], [5.104, 3.04, 22.797], [6.433, 8.454, 20.101], [6.58, 10.038, 24.179], [9.244, 8.29, 23.076], [3.298, 8.206, 20.731], [3.9, 3.149, 18.884], [8.87, 8.271, 20.956], [5.105, 6.539, 22.795], [3.991, 4.789, 23.088], [2.578, 10.046, 22.602], [3.83, 4.79, 20.996], [6.138, 6.087, 15.382], [5.738, 4.204, 13.573], [1.587, 5.888, 14.7], [8.474, 5.086, 16.325], [3.189, 5.088, 13.238], [4.053, 7.163, 13.716], [10.275, 8.236, 18.386], [1.924, 8.264, 14.475], [4.389, 8.12, 18.337], [8.627, 8.171, 16.564], [8.506, 2.928, 16.24], [5.967, 2.335, 11.785], [8.43, 0.204, 15.415], [4.094, 9.804, 14.808], [2.746, 7.594, 16.583], [9.321, 7.167, 12.556], [5.241, 1.408, 17.734], [1.395, 1.563, 20.291], [9.89, 0.76, 13.59]]}, "structure_after_r2SCAN": {"cell_angstrom": [10.5, 10.5, 30.0], "elements": "O O O O O O Si O Si Si Si O O O O O Si Si Si O O O O O O Si Si Si O O O Si O O O O Si O O O O Si O O O O Si Si O O Si Si O O Si O O O O O Si Si Si Si O O O Si O O O Si O O Hf O O Hf O Hf O O O Hf O Hf O O O O Hf O Hf Hf Hf Hf O O O O O O Hf O O O Hf O Hf O O O O Hf O O Hf Hf O O O Hf O O Hf O Hf O O O Hf Hf O O O Hf Hf O O O O Hf O O O O O O Pr O Pr Pr Pr O Pr O O O O Ba Ba O Pr", "tags": "1011100110110100010100100110001000010111100100001000111100111110010101012111221222212211122121112112112221111211222212122112211221112212211122211111111111111111111", "positions_angstrom": [[8.064, 2.734, 9.899], [5.072, 6.774, 6.688], [5.229, 6.437, 10.37], [7.906, 4.25, 11.879], [1.878, -0.052, 13.808], [7.881, 7.636, 6.351], [1.552, 8.604, 6.693], [7.308, 7.987, 10.97], [3.684, 6.124, 9.956], [4.148, 9.952, 6.526], [1.562, 2.056, 16.217], [3.037, 7.66, 10.079], [2.979, 3.093, 6.595], [8.694, 9.79, 12.154], [3.766, 5.393, 8.418], [9.77, 1.144, 8.783], [4.413, 2.364, 6.827], [8.674, 8.864, 15.297], [8.202, 1.289, 9.186], [2.984, 5.105, 10.936], [1.189, 4.68, 8.177], [5.832, 3.13, 6.519], [3.005, 1.529, 15.534], [2.469, 7.542, 7.558], [9.342, 5.638, 5.63], [1.55, 8.143, 10.58], [5.03, 0.948, 11.786], [9.357, 4.074, 6.076], [6.7, 7.83, 8.542], [0.802, 9.751, 7.557], [0.67, 6.842, 10.082], [0.252, 5.694, 9.038], [4.373, 0.968, 5.978], [9.897, 6.681, 8.038], [2.63, 5.498, 6.095], [7.53, 5.579, 9.711], [3.447, 0.871, 8.98], [1.05, 0.94, 17.273], [0.951, 9.622, 10.022], [0.343, 2.201, 15.133], [7.464, 8.152, 14.406], [7.42, 2.819, 6.799], [1.883, 1.278, 8.797], [5.94, 10.09, 11.879], [0.444, 3.66, 5.988], [4.423, 2.023, 8.415], [1.805, 4.212, 6.72], [0.62, 0.262, 8.796], [4.153, 1.202, 13.131], [3.784, 10.035, 8.118], [9.432, 7.019, 6.497], [6.34, 7.835, 6.965], [8.11, 2.302, 13.653], [9.874, 4.694, 10.018], [6.662, 6.938, 9.887], [1.336, 8.072, 12.163], [8.34, 2.939, 5.39], [7.462, 1.465, 7.732], [6.354, 3.058, 15.976], [3.971, 0.777, 10.54], [7.058, 3.1, 12.759], [8.329, 4.284, 10.299], [5.702, 4.267, 15.204], [3.541, 6.37, 7.143], [8.438, 3.956, 7.474], [7.577, 0.016, 9.906], [2.795, 9.296, 5.821], [7.388, 9.63, 11.281], [5.598, 9.187, 6.401], [1.817, 3.477, 16.949], [0.24, 7.899, 5.954], [3.313, 0.465, 14.33], [8.236, 2.61, 22.441], [0.94, 5.902, 17.466], [2.776, 5.871, 20.365], [8.962, 5.961, 18.638], [8.236, 9.611, 22.442], [4.397, 0.856, 22.938], [1.264, 9.418, 19.361], [1.732, 6.105, 24.033], [8.28, 0.858, 24.398], [10.764, 6.107, 22.639], [10.763, 2.607, 22.641], [8.16, 2.611, 20.211], [3.027, 4.356, 24.409], [1.732, 2.605, 24.034], [9.138, 9.885, 18.713], [6.475, 5.862, 18.433], [9.487, 0.926, 20.807], [8.279, 4.358, 24.396], [6.987, 2.605, 24.028], [6.9, 4.366, 20.615], [9.65, 4.356, 22.926], [3.175, 2.526, 20.336], [5.581, 4.188, 19.104], [7.989, 9.668, 20.349], [0.586, 0.856, 24.454], [3.706, 5.585, 18.525], [9.756, 2.656, 18.686], [5.84, 0.855, 24.459], [6.308, 8.162, 16.747], [7.113, 2.976, 18.48], [1.733, 9.605, 24.034], [0.585, 4.357, 24.455], [2.986, 6.109, 22.452], [7.019, 0.859, 20.083], [10.677, 4.594, 18.986], [9.47, 4.394, 20.706], [7.742, 6.299, 16.867], [10.762, 9.605, 22.643], [0.96, 6.332, 19.962], [4.219, 0.851, 20.895], [5.51, 9.606, 22.646], [6.986, 6.105, 24.027], [3.027, 0.859, 24.41], [5.839, 7.855, 24.459], [5.394, 7.852, 15.003], [9.65, 0.856, 22.926], [4.104, 4.341, 15.405], [2.985, 2.61, 22.451], [8.237, 6.11, 22.441], [7.885, 6.24, 20.343], [10.102, 8.699, 14.448], [3.027, 7.858, 24.408], [4.399, 7.855, 22.936], [4.018, 9.786, 18.643], [2.587, 5.365, 16.515], [5.839, 4.356, 24.459], [8.279, 7.857, 24.396], [1.783, 3.978, 19.968], [2.983, 9.811, 20.281], [10.691, 0.693, 19.074], [0.585, 7.854, 24.456], [5.51, 2.606, 22.646], [6.813, 8.007, 20.014], [6.987, 9.604, 24.028], [9.65, 7.856, 22.926], [3.679, 7.777, 20.611], [4.299, 2.693, 18.707], [9.263, 7.829, 20.76], [5.511, 6.105, 22.644], [4.397, 4.355, 22.938], [2.985, 9.612, 22.452], [4.249, 4.353, 20.818], [6.211, 5.812, 15.48], [5.924, 4.029, 13.561], [1.88, 5.753, 14.629], [8.722, 4.858, 16.056], [3.489, 5.001, 13.147], [4.244, 7.075, 13.515], [10.441, 7.849, 18.509], [2.134, 8.103, 14.363], [4.86, 7.686, 18.42], [8.958, 7.895, 16.586], [8.643, 2.668, 16.286], [6.08, 2.209, 11.748], [8.548, -0.03, 15.5], [4.194, 9.66, 14.829], [3.691, 7.232, 16.21], [9.329, 7.055, 12.606], [5.594, 0.876, 17.511], [1.775, 1.144, 20.206], [10.011, 0.523, 13.678]]}, "notes_on_the_results": {"known_limit": "Where our DFT code holds a lanthanide's 4f shell in the core, it uses pslibrary's PAW files with an added f projector. That projector was set by agreement with VASP, so a repeat in VASP isn't wholly independent. "}, "run_times": ["melt and quench of 2 cells with the learned potential PET-MAD, 64 runs (163 atoms): 4,009 to 5,451 s each on 4 vCPUs (AMD EPYC).", "r²SCAN relaxation in our DFT code, 128 runs (163 atoms): 138 to 1,197 s each on 16 vCPUs (AMD EPYC, Intel Xeon).", "HSE06 single point in our DFT code, 4 runs (163 atoms): 580 to 788 s each on 16 vCPUs (AMD EPYC)."]}